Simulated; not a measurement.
{"formula": "Ba3Ag3Ga8", "space_group": "Immm", "property": "orbital make-up of the electronic states", "method": {"name": "r²SCAN, with Löwdin's projections of the states", "program": "our DFT code", "known_error": "In our tests on 61 crystals, our DFT code and VASP agreed within 0.05 eV on a centre and 1 point on a share nine times in ten, but another choice of orbitals often changes a share by 10 to 60% of itself, and typically moves a centre by 0.1 eV, or by 0.3 for an early metal's d and 0.7 for a metal's p."}, "notes": ["Our DFT code projects the states on free atoms' orbitals, made orthogonal by Löwdin's method, and our own script averages over energy, so counts and shares are approximate.", "A shell's centre is the mean energy of the middle 80% of its filled states, over all its element's atoms, and its marks are the means around their 10% and 90% points. Its count includes its share of the bonds, so a formally empty shell has one too.", "Energies are from the Fermi level, and states are counted down to −12 eV, or −17 for Ba 5p, Ga 4s and Ga 4p. A shell may have gaps between its marks, so its centre is a mean and needn't be a level. Weight in a distant band can pull a mark far out, and the centre too.", "Densities of states are of both spins, and are converged to about 5%, except beside narrow peaks and in dips. Those at the Fermi level are averaged over about 0.1 eV, so beside a steep edge they take in its tail.", "The rest of the states lies in shells that aren't named, such as most elements' outer s, or in no orbital, as between the atoms. Most metals' empty p shells aren't projected on, so their neighbours' counts and shares take in part of that weight.", "The empty d shell of Ba is projected on for the shares, and not for the counts.", "The d shell of Ba is wide enough to take in part of the neighbours' states, so its weight at the Fermi level can be too high.", "These states are calculated without spin–orbit coupling, which would split Ba 5p."], "values": {"filled_shells": {"Ba 5p": {"electrons_per_atom": 5.9, "centre_eV": -13.45, "lower_mark_eV": -13.7, "upper_mark_eV": -11.9}, "Ag 4d": {"electrons_per_atom": 9.8, "centre_eV": -4.84, "lower_mark_eV": -5.6, "upper_mark_eV": -4.1}, "Ga 4s": {"electrons_per_atom": 1.3, "centre_eV": -6.06, "lower_mark_eV": -8.6, "upper_mark_eV": -2.3}, "Ga 4p": {"electrons_per_atom": 2.4, "centre_eV": -2.63, "lower_mark_eV": -8.1, "upper_mark_eV": -0.5}}, "states_at_the_fermi_level_per_eV_per_atom": 0.4, "mean_states_per_eV_per_atom_in_ranges_from_the_fermi_level": {"−1.5 to 0 eV": 0.48, "−0.3 to 0 eV": 0.4, "0 to 0.3 eV": 0.37, "0 to 1.5 eV": 0.33}, "shares_at_the_fermi_level_percent": {"Ga 4p": 48, "Ba 5d": 29, "Ga 4s": 6, "Ag 4d": 3, "the rest": 14}, "states_at_the_fermi_level_per_eV_per_atom_of_its_element": {"Ba 5d": 0.54, "Ag 4d": 0.05, "Ga 4s": 0.042, "Ga 4p": 0.34}}, "structure": {"cell": {"a": 4.59, "b": 10.146, "c": 13.774}, "sites": [["Ba", "2a", 0, 0, 0], ["Ba", "4i", 0, 0, 0.3075], ["Ag", "2d", 0.5, 0, 0.5], ["Ag", "4h", 0, 0.2173, 0.5], ["Ga", "8l", 0, 0.2722, 0.1433], ["Ga", "8l", 0, 0.3631, 0.3342]], "relaxed_in": "r²SCAN", "starting_structure": "a calculated one from the Alexandria database"}, "ground_state": {"method": "r²SCAN", "program": "our DFT code", "energy_above_hull_meV_per_atom": 83, "magnetic_order": "none"}, "notes_on_the_results": {"notes": ["Within 1.5 eV of the Fermi level the density of states, per eV and atom and averaged over about 0.1 eV, is highest (0.64) at −0.85 eV. It stays above half of that from −1.93 to +0.42 eV, which reaches beyond those 1.5 eV. Within 1.5 eV of the Fermi level it is lowest (0.17) at +0.85 eV."]}, "run_times": {"this_property": ["Our DFT code, r²SCAN single point with density of states, 2 runs (14 atoms, 9×9×9 k-mesh, 16×16×16 k-mesh for the density of states): 1.8 to 2.7 min each on 16 vCPUs.", "Of these, the runs added for the analysis of the shells (methods run: r²SCAN) used 28 vCPU-minutes.", "Of these, the runs added for the analysis of the Fermi level (methods run: r²SCAN) used 43 vCPU-minutes.", "A calculation may also rest on runs that weren't added for it."]}}